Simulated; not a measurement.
{"formula": "BaW2TeO9", "space_group": "P2_1", "property": "point defect", "of": {"defect": "interstitial H"}, "method": {"name": "HSE06 supercell at one k-point, with the atoms held where r²SCAN left them after a search in PBEsol, and corrected for its size", "program": "VASP 6.6.1, with our DFT code for the band gap and the permittivities, and pydefect 0.10.1 for the correction"}, "notes": ["Charges from +1 to −1 were calculated, in a supercell of 104 atoms whose images lie 11.6 Å apart. There, at one mean-value k-point, away from Γ, VASP relaxed eleven defect structures with PBEsol, and then, with r²SCAN, the best at each charge that the defect held. A relaxation stops, often at its first step in the second functional, once it is predicted to gain under 4 meV more in the first or 8 meV in the second, and that gain is counted. One that runs out of steps may have up to 50 meV left. The size correction (after Kumagai and Oba) uses a static permittivity of 13 to 23 by axis.", "Only its likeliest places were calculated, so a lower one may have been missed. Only the nearest neighbours are listed, so longer bonds may be left out.", "The remaining notes are on the crystal's structure and ground state.", "A real form can lie above another if it is made at high pressure or temperature. DFT can also misrank two forms, as r²SCAN puts rutile above anatase, and hcp Co above bcc.", "In a wide-gap oxide of Ti, V, Nb, Ta, Mo or W, the gap in r²SCAN is typically 0 to 15% below the measured edge of absorption, by our tests."], "caution": "Some of these results are doubtful; see the notes after them.", "structure": {"cell": {"a": 5.518, "b": 7.471, "c": 8.914, "beta": 90.38}, "sites": [["Ba", "2a", 0.2339, 0, 0.4372], ["W", "2a", 0.2797, 0.5201, 0.2638], ["W", "2a", 0.2777, 0.6985, 0.8243], ["Te", "2a", 0.1231, 0.2588, 0.9134], ["O", "2a", 0.0117, 0.144, 0.7037], ["O", "2a", 0.0399, 0.4813, 0.8289], ["O", "2a", 0.0494, 0.3413, 0.1254], ["O", "2a", 0.2074, 0.6779, 0.0564], ["O", "2a", 0.2123, 0.7195, 0.6314], ["O", "2a", 0.2692, 0.3719, 0.416], ["O", "2a", 0.4668, 0.9047, 0.8562], ["O", "2a", 0.4826, 0.0463, 0.1712], ["O", "2a", 0.478, 0.6844, 0.3334]], "relaxed_in": "r²SCAN", "starting_structure": "a measured one from the Crystallography Open Database"}, "values": {"host_band_gap_eV": 4.61, "stable_charges": [1, 0, -1], "transition_levels": [{"charges": "+1/0", "above_valence_band_eV": 3.53, "below_conduction_band_eV": 1.08}, {"charges": "0/-1", "above_valence_band_eV": 3.76, "below_conduction_band_eV": 0.85}]}, "ground_state": {"method": "r²SCAN", "program": "our DFT code", "energy_above_hull_meV_per_atom": 8, "magnetic_order": "none"}, "notes_on_the_results": {"notes": ["VASP then ran HSE06 on four of the defect's structures and on the perfect cell, with the atoms held. Those are the states that were stable in r²SCAN or might become so, and the hybrid hasn't tested any other charge. The valence-band top is the perfect cell's highest level, moved by r²SCAN's step from its k-point to the true top, and the gap of 4.6 eV is HSE06's by our DFT code. These values leave out spin–orbit coupling, which narrows the ground state's gap by 0.08 eV.", "As the Fermi level rises through the gap, the defect's charge goes from +1 to 0, then −1. (+1/0) lies 3.53 eV above the valence-band top and 1.08 eV below the conduction-band bottom. (0/−1) lies 3.76 eV above the valence-band top and 0.85 eV below the conduction-band bottom.", "Counting from the valence-band top, the study from r²SCAN's energies, in the same gap, has (+1/0) at 3.40 eV; (0/−1) at 3.72 eV.", "At a charge of +1, it has 1 O at 0.99 Å. At a charge of 0, with one unpaired electron and 67% of the atoms' spin on one Te, it has 1 O at 0.99 Å. At a charge of −1, it has 1 O at 0.98 Å.", "In r²SCAN the lowest state at a charge of −1 came from the proton's own structure, and lies 0.64 eV below the best from the other starting structures. From +1 to that state the H stays bonded to O, and one Te–O bond lengthens from 2.09 to 2.88 Å.", "The charge 0 is stable by only 0.11 eV, which is within this method's error, so it may not be stable at all. In such a compound of W, HSE06's gap may be too wide as well as too narrow, and the levels' depths err with it.", "The remaining notes are on the crystal's structure and ground state.", "The crystal lies 8 meV per atom above another structure of this formula, in space group Pnma."], "on_the_method": {"known_error": "This sort of defect wasn't checked systematically, but donors' levels deeper than 0.1 eV were 0.3 eV from measured ones on average, and anion vacancies' 0.5 eV."}}, "run_times": {"this_property": ["Our DFT code, HSE06 single point with band energies (26 atoms, 16 k-points, bands at 5 k-points): 3.2 min on 16 vCPUs (AMD EPYC).", "Our DFT code, r²SCAN single point with band energies (26 atoms, 48 k-points, bands at 4 k-points): 15 s on 16 vCPUs (AMD EPYC).", "Our DFT code, r²SCAN DFPT Γ-point phonons, permittivity and Born charges with their ground state (26 atoms, 24 k-points, further k-points of its own for the field's response): 88 s on 16 vCPUs (AMD EPYC).", "pydefect, finite-size charge corrections, 15 runs: 2 to 3 s each on 4 vCPUs, summing to 38 s.", "Its runs, timed or not, include those on the perfect crystal, and the semilocal search for the defect's structures."]}}